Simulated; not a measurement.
{"formula": "RbBr", "space_group": "Fm-3m", "property": "the band gap as a Kohn–Sham gap plus an explicit derivative discontinuity", "method": {"name": "the GLLB-SC potential, starting from the crystal as relaxed in r²SCAN+rVV10", "program": "GPAW 26.7.0", "run_in": "GLLB-SC", "in_general": "Kuisma and colleagues' potential (2010) models exact exchange, and jumps when an electron is added. It runs self-consistently on the ground state's structure, in any antiferromagnetic order, without spin–orbit coupling. Against measured gaps (Tran and Blaha's list, 2017), at measured cells, ours err by 0.35 eV without bias for 29 common s–p semiconductors. They average 0.8 eV too high for 19 wide-gap insulators, and 0.9 too low for four copper(I) compounds. GPAW gives the levels and the discontinuity, and our own scripts find the band edges. Any check in JDFTx uses pseudopotentials from an atomic solver of our own, since it can't read GPAW's files."}, "structure": {"cell": {"a": 6.847}, "sites": [["Rb", "4a", 0, 0, 0], ["Br", "4b", 0.5, 0.5, 0.5]], "relaxed_in": "r²SCAN+rVV10", "starting_structure": "a measured one from the Crystallography Open Database"}, "values": {"band_gap_in_GLLB-SC_in_eV": 8.46, "excess_of_the_least_direct_gap_over_the_band_gap_in_GLLB-SC_in_eV": 0}, "notes_on_the_results": {"notes": ["Band gap in GLLB-SC, by GPAW, on the structure that r²SCAN+rVV10 gave: 8.46 eV, direct, at Γ.", "The Kohn–Sham levels lie 5.67 eV apart, and the derivative discontinuity raises the empty ones by 2.80 eV.", "Band gap in r²SCAN+rVV10 itself, by our DFT code in the ground state: 4.86 eV, direct, at Γ."]}, "run_times": {"this_calculation": ["GPAW, GLLB-SC ground state and band-edge search (2 atoms, 5×5×5 k-mesh): 26 s on 16 vCPUs (AMD EPYC)."]}}